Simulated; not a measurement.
{"formula": "SrAgP", "space_group": "P6_3/mmc", "property": "point defect", "of": {"defect": "interstitial Ag"}, "method": {"name": "HSE06 supercell at one k-point, with the atoms held where r²SCAN left them after a search in PBEsol, and corrected for its size", "program": "VASP 6.6.1, with our DFT code for the band gap and the permittivities, our DFT code for the step to the valence-band top, and pydefect 0.10.1 for the correction", "known_error": "This sort of defect wasn't checked systematically, but donors' levels deeper than 0.1 eV were 0.3 eV from measured ones on average, and anion vacancies' 0.5 eV. Any check of this hybrid's levels against measurement, here or in the notes, used r²SCAN's step from the supercell's highest filled level to the valence-band top. None was repeated with the hybrid's own step, which is used here. That step is calculated in our DFT code, and is taken to be the same in VASP."}, "notes": ["Charges from +3 to −3 were calculated, in a supercell of 48 atoms whose images lie 11.3 Å apart. There, at one mean-value k-point, away from Γ, VASP relaxed 13 defect structures with PBEsol, and then, with r²SCAN, the best at each charge that the defect held. A relaxation stops, often at its first step in the second functional, once it is predicted to gain under 4 meV more in the first or 8 meV in the second, and that gain is counted. One that runs out of steps may have up to 50 meV left. The size correction (after Kumagai and Oba) uses a static permittivity of 20 to 24 by axis.", "Where Ag has a partly filled d or f shell, its levels are less sure, since its structures and spins come from semilocal functionals, and a hybrid too can misplace such a shell.", "Only its likeliest places were calculated, so a lower one may have been missed. Only the nearest neighbours are listed, so longer bonds may be left out."], "values": {"host_band_gap_eV": 0.89, "stable_charges": [1, -1], "further_charges_may_be_stable": true, "transition_levels": [{"charges": "+1/-1", "above_valence_band_eV": 0.26, "below_conduction_band_eV": 0.63}]}, "structure": {"cell": {"a": 4.407, "c": 8.321}, "sites": [["Sr", "2a", 0, 0, 0], ["Ag", "2c", "1/3", "2/3", 0.25], ["P", "2d", "1/3", "2/3", 0.75]], "relaxed_in": "r²SCAN", "starting_structure": "a measured one from the Crystallography Open Database"}, "ground_state": {"method": "r²SCAN", "program": "our DFT code", "energy_above_hull_meV_per_atom": 0, "magnetic_order": "none"}, "notes_on_the_results": {"notes": ["VASP then ran HSE06 on four of the defect's structures and on the perfect cell, with the atoms held. Those are the states that were stable in r²SCAN or might become so, with any other spin that lay lowest in PBEsol but that neither of the two could hold, and the hybrid hasn't tested any other charge. The valence-band top is the perfect cell's highest level, moved by HSE06's own step from its k-point to the true top, and the gap of 0.9 eV is HSE06's by our DFT code. The step from the perfect cell's highest filled level to the valence-band top is 0.59 eV, by two HSE06 runs in our DFT code on r²SCAN's structures: the perfect supercell at its one k-point, and the crystal's own cell on a k-mesh. Having only one k-point shifts that level, usually downwards through the exact exchange, and counting the step from it cancels that error.", "As the Fermi level rises through the gap, the defect's charge goes from +1 to −1. (+1/−1) lies 0.26 eV above the valence-band top and 0.63 eV below the conduction-band bottom. It takes more than one electron at once, but there the charge 0 lies 0.01 eV higher, so near that a negative U isn't shown.", "Counting from the valence-band top, the study from r²SCAN's energies, in the same gap, has (+1/−1) at 0.30 eV.", "At a charge of +1, it has 2 P at 2.38 to 2.60 Å, 2 Ag at 2.62 to 2.72 Å and 2 Sr at 2.79 Å. At a charge of −1, it has 1 P at 2.35 Å and 4 Ag at 2.69 to 2.85 Å, and one P atom has moved 1.2 Å away from it.", "The remaining notes are on the crystal's structure and ground state.", "At its size, the gap in r²SCAN is typically 20 to 40% too narrow, by our tests, and can be under half the real one."]}, "run_times": {"this_property": ["Our DFT code, r²SCAN single point (6 atoms, 75 k-points): 5 s on 4 vCPUs (AMD EPYC).", "Our DFT code, HSE06 single point with band energies (6 atoms, 144 k-points, bands at 1 k-point): 20 s on 16 vCPUs (AMD EPYC).", "Our DFT code, r²SCAN single point with band energies (6 atoms, 196 k-points, bands at 4 k-points): 8 s on 4 vCPUs (AMD EPYC).", "Our DFT code, r²SCAN DFPT Γ-point phonons, permittivity and Born charges with their ground state (6 atoms, 405 k-points, further k-points of its own for the field's response): 49 s on 16 vCPUs (AMD EPYC).", "pydefect, finite-size charge corrections, 18 runs: 2 to 3 s each on 4 vCPUs (AMD EPYC), summing to 40 s.", "Our DFT code, HSE06 single point of the perfect supercell for the step to the valence-band top (48 atoms, 1 k-point): 36 s on 16 vCPUs (Intel Xeon).", "Our DFT code, HSE06 single point with band edges for the step to the valence-band top (6 atoms, 147 k-points): 19 s on 16 vCPUs (Intel Xeon).", "Its runs, timed or not, include those on the perfect crystal, and the semilocal search for the defect's structures."]}}